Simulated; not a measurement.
{"formula": "Ni8GaSb2", "space_group": "C2/m", "property": "optical response and colour of a metal", "method": {"name": "r²SCAN", "program": "dft", "known_error": "In our tests on 21 metals, its reflectance near 633 nm missed the measured one by 4 percentage points in the median, but by 19 to 28 in copper, TiN and AuAl₂, and in an earlier test by 38 in VN."}, "notes": ["The spectrum is that of independent particles, without local fields or spin–orbit coupling. The free electrons' damping isn't calculated, but taken as 0.1 eV. The transitions between bands are smeared by 0.1 eV, and their lifetimes, which would smooth peaks and dips, are left out.", "A reflectance is a flat surface's at normal incidence, and the colour is that of its mirror reflection in daylight. They and ε are means over polarisations. The film is free-standing and has that mean ε, and the sunlight is AM1.5G. The sphere is far smaller than the wavelength, and a value for a range is a mean over photon energy.", "The lowest plasmon is taken as the first energy at which ε₁ rises through zero with an ε₂ under 2, or under 5 if that zero is sharp. The strongest peak of energy loss can lie far higher. Over 8 eV ε₁ often grazes zero, so the plasmon can be many eV wide, and another zero could have counted. Its energy hasn't been tested against measurement."], "values": {"unscreened_plasma_energy_of_free_electrons_eV": 3.75, "least_unscreened_plasma_energy_over_polarisations_eV": 3.45, "polarisation_of_plasmon_and_onset": "in the direction in which the crystal conducts best", "lowest_plasmon_eV": 17.36, "interband_onset_eV": null, "reflectance_percent": {"450 nm": 47, "550 nm": 56, "633 nm": 60, "650 nm": 60}, "permittivity_at_633_nm": {"ε1": -6.4, "ε2": 18}, "interband_ε2": {"0.5 eV": 73, "0.75 eV": 44, "1 eV": 36, "1.25 eV": 34, "1.5 eV": 27, "2 eV": 18, "3 eV": 9.2, "5 eV": 10}, "plasmonic_quality_−ε1/ε2_at_633_nm": 0.35, "colour_CIELAB": {"L*": 80, "a*": 0, "b*": 9, "C*": 9}, "sunlight_absorbed_by_an_opaque_piece_percent": 39, "daylight_through_a_10_nm_film_percent": 29, "width_of_hyperbolic_range_eV": 0.0, "absorption_of_a_small_sphere_in_water_um2_per_um3": {"400 to 700 nm": 21, "700 to 1350 nm": 4.9}, "mean_interband_ε2_from_800_to_2500_nm": 40}, "structure": {"cell": {"a": 13.701, "b": 3.736, "c": 5.814, "beta": 110.7}, "sites": [["Ni", "4i", 0.0786, 0, 0.4471], ["Ni", "4i", 0.1655, 0, 0.92], ["Ni", "4i", 0.3565, 0, 0.7986], ["Ni", "4i", 0.468, 0, 0.2596], ["Ga", "2a", 0, 0, 0], ["Sb", "4i", 0.2989, 0, 0.3341]], "relaxed_in": "r²SCAN", "starting_structure": "a calculated one from the Alexandria database"}, "ground_state": {"method": "r²SCAN", "program": "dft", "energy_above_hull_meV_per_atom": 105, "magnetic_order": "none"}, "notes_on_the_results": {"notes": ["The free electrons' plasma energy is 3.75 eV (4.0 nearly perpendicular to the ab plane, 3.7 along b and 3.5 at 10° from a). The plasmon is given for light polarised in the direction in which the crystal conducts best. That polarisation's ε₁ first rises through zero at 3.09 eV, but with an ε₂ of 8.7 that is too damped to count as a plasmon. The lowest zero that is sharp, or has little loss, is the plasmon at 17.36 eV.", "For light polarised in the direction in which the crystal conducts best, the ε₂ of the transitions between bands is already over 1 at 0.3 eV, the lowest energy that is looked at, so no onset is given. A clear window, in which it stays under 1 just above the plasmon, is looked for only where the plasmon lies under 5 eV.", "At 633 nm, depending on the polarisation, the reflectance runs from 58 to 63%, a contrast of 5 points.", "The absorption of a small sphere of it in water has no strong, clear peak between 0.5 and 5 eV, but rises to 45 μm² per μm³ by 5 eV. The sphere's plasmon needs ε₁ near −3.5 and a small ε₂.", "From 4.98 eV to 5.99 eV, ε₁ is negative for one polarisation and positive for another, and that is the widest of several such stretches. But to count as hyperbolic it has to be larger in size than ε₂ in both, and no such range is 0.05 eV wide. Within that stretch it comes nearest at 5.40 eV, where ε is −2.6 + 9.1i at 31° from a and 0.99 + 8.1i at 52° from c."]}, "run_times": {"this_property": ["r²SCAN single point with independent-particle optics (11 atoms, 450 k-points, 180 bands, k·p interpolation between the k-points): 45 s on 16 vCPUs (AMD EPYC)."]}}